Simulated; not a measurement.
{"formula": "In3GaP4", "space_group": "P-43m", "property": "point defect", "of": {"defect": "P vacancy"}, "method": {"name": "r²SCAN supercell at one k-point, searched from several starting structures in PBEsol, corrected for its size, and set against HSE06's band edges", "program": "VASP 6.6.1, with our DFT code for the band edges and the permittivity, and pydefect 0.10.1 for the correction", "known_error": "Seven anion vacancies' levels were 0.6 eV from measured ones on average; formation energies were 0.5 eV off for Schottky and Frenkel pairs, nearly all in halides, and a like calculation of neutral oxygen vacancies was 0.8 eV off."}, "notes": ["The remaining notes are on the crystal's structure and ground state.", "The gap in r²SCAN is typically 20 to 30% too narrow, by our tests."], "caution": "Some of these results are doubtful; see the notes after them.", "structure": {"cell": {"a": 5.792}, "sites": [["In", "3c", 0, 0.5, 0.5], ["Ga", "1a", 0, 0, 0], ["P", "4e", 0.2388, 0.2388, 0.2388]], "relaxed_in": "r²SCAN", "starting_structure": "a calculated one from the Alexandria database"}, "values": {"host_band_gap_eV": 1.57, "stable_charges": [3, 1, -1], "further_charges_may_be_stable": true, "transition_levels": [{"charges": "+3/+1", "above_valence_band_eV": 0.1, "below_conduction_band_eV": 1.47}, {"charges": "+1/-1", "above_valence_band_eV": 1.08, "below_conduction_band_eV": 0.49}], "formation_energy_with_fermi_level_at_valence_band_top_eV": {"+3": 1.03, "+2": 1.29, "+1": 1.23, "0": 2.33, "-1": 3.39, "-2": 5.2, "-3": 7.06}, "formation_energy_with_fermi_level_in_mid_gap_eV": 2.01, "growth_for_these_energies": {"favours_the_defect": "most", "chemical_potentials_from_elements_at_0_K_eV": {"P": -0.76}, "in_equilibrium_with": ["the phases into which the crystal would decompose, in its place", "elemental In", "solid GaP from the Materials Project"]}, "opposite_growth": {"chemical_potentials_from_elements_at_0_K_eV": {"P": 0.0}, "in_equilibrium_with": ["the phases into which the crystal would decompose, in its place", "elemental P"], "adds_to_formation_energy_eV": 0.75}, "capture_of_a_carrier": {"charge_before": -1, "captures": "hole", "zero_phonon_line_eV": 1.06, "relaxation_energy_eV": 0.51, "mean_phonon_energy_meV": 13, "huang_rhys_factor": 38.9, "classical_barrier_to_nonradiative_capture_eV": 0.15, "emission_peak_if_radiative_eV": 0.55, "emission_width_at_300_K_eV": 0.39}}, "ground_state": {"method": "r²SCAN", "program": "our DFT code", "energy_above_hull_meV_per_atom": 19, "magnetic_order": "none"}, "notes_on_the_results": {"notes": ["Charges from +3 to −3 were calculated, in a supercell of 48 atoms whose images lie 10.0 Å apart. There, at one mean-value k-point, away from Γ, VASP relaxed 19 defect structures with PBEsol, and then, with r²SCAN, the best at each charge that the defect held. A relaxation stops, often at its first step in the second functional, once it is predicted to gain under 4 meV more in the first or 8 meV in the second, and that gain is counted. One that runs out of steps may have up to 50 meV left. The size correction (after Kumagai and Oba) uses a static permittivity of 12.5.", "Aligned by the mean electrostatic potential, HSE06's valence-band top lies 0.24 eV below r²SCAN's, and its conduction-band bottom 0.11 eV above r²SCAN's, whose gap is 1.22 eV with the supercell's settings. Unless it is said below, a deep level stays put while those edges move, so its depth changes by that edge's shift.", "The level (+3/+1) takes more than one electron at once (negative U), and there the charge +2 lies 0.16 eV higher. The level (+1/−1) takes more than one electron at once, but there the charge 0 lies 0.02 eV higher, so near that a negative U isn't shown.", "At a charge of +3, its nearest Ga (at first 2.40 Å away) moves about 0.6 Å outwards, and its 3 nearest In (at first 2.55 Å away) move about 0.5 Å outwards. At a charge of +1, its nearest Ga (at first 2.40 Å away) moves about 0.6 Å outwards, and its 3 nearest In (at first 2.55 Å away) move about 0.25 Å inwards. At a charge of −1, its nearest Ga (at first 2.40 Å away) moves about 0.15 Å inwards, and its 3 nearest In (at first 2.55 Å away) move by 0.3 to 0.6 Å inwards.", "At a charge of −3 it or the atoms near it can rearrange, but the best such structure that was found misses being stable by 0.53 eV where it comes nearest: its nearest Ga (at first 2.40 Å away) moves about 0.45 Å inwards, and its 3 nearest In (at first 2.55 Å away) move about 0.55 Å inwards.", "These energies put the crystal 19 meV per atom above its competing phases of other formulas, which is within the functional's error, so it is taken as level with them, which narrows the chemical potentials' range or fixes them.", "At a charge of −1 the defect can capture a hole from the valence-band top, which frees 1.06 eV. The atoms then move, by 10.8 amu^½ Å in mass-weighted distance, and give 0.51 eV to phonons, so the emission peaks at 0.55 eV. Of that relaxation, 0.03 eV is the correction for the cell's size, mostly for the ions' polarisation beyond it. The motion and its forces are only those within the cell. By the forces that set off that motion, the phonons' mean energy is 13 meV, and so the Huang–Rhys factor is 39. That makes the band 0.19 eV wide at half its height in the cold, and 0.39 eV at 300 K. The two states' parabolas cross 0.15 eV up, which is the classical barrier to capture without light. Any error in HSE06's gap passes into these energies. This capture is at the level (0/−1), 1.06 eV above the valence-band top and 0.51 eV below the conduction-band bottom. That isn't among the levels above, since the state at a charge of 0 misses being stable by 0.02 eV where it comes nearest. In that state, with one unpaired electron and 49% of the atoms' spin on two In, its nearest Ga (at first 2.40 Å away) moves about 0.55 Å outwards, and its 3 nearest In (at first 2.55 Å away) move by 0.3 to 0.5 Å inwards. Stiff modes rule the phonons' mean energy, so the Huang–Rhys factor is a lower bound. In our tests in GaN, this method's emission peaks were 0.15 to 0.9 eV too low.", "That near the valence-band top, and at so high a charge, (+3/+1) may not lie in the gap at all, given the error of the correction for the cell's size.", "The size correction reaches 1.6 eV, so the energy at a charge of −3 is less sure. The level (+3/+1) lies inside r²SCAN's own valence band, and would leave the gap if it moved with that edge to HSE06's."]}, "run_times": {"this_property": ["Our DFT code, r²SCAN single point (8 atoms, 54 k-points): 4 s on 4 vCPUs (Intel Xeon 6975P-C).", "Our DFT code, HSE06 single point with band energies (8 atoms, 5×5×5 k-mesh, bands at 2 k-points): 37 s on 16 vCPUs (AMD EPYC).", "Our DFT code, r²SCAN single point with band energies (8 atoms, 5×5×5 k-mesh, bands at 4 k-points): 7 s on 4 vCPUs (AMD EPYC).", "Our DFT code, r²SCAN DFPT Γ-point phonons, permittivity and Born charges with their ground state (8 atoms, 108 k-points, 500-point k-mesh for the density and further k-points of its own for the field's response): 28 s on 16 vCPUs (AMD EPYC).", "pydefect, finite-size charge corrections, 23 runs: 2 to 3 s each on 4 vCPUs (AMD EPYC), summing to 55 s.", "Its runs, timed or not, include those on the perfect crystal, and any on an element, but not those behind its hull of competing phases."]}}